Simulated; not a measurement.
{"formula": "Rb2Ti4O9", "space_group": "C2/m", "property": "band gap under pressure", "method": {"name": "r²SCAN, from cells of slightly less and more volume with the shape and atoms relaxed, at 0 K", "program": "dft", "known_error": "In our tests of r²SCAN on nine mostly stiff crystals without moments, the gap's dE/d ln V was on average 1.0 eV from the measured one and its dE/dP 7 meV per GPa, though a soft crystal's error per GPa can be many times that."}, "notes": ["The remaining notes are on the crystal's structure and ground state.", "In a wide-gap oxide of Ti, V, Nb, Ta, Mo or W, the gap in r²SCAN is typically 0 to 15% below the measured edge of absorption, by our tests."], "caution": "Some of these results are doubtful; see the notes after them.", "values": {"gap_slope_with_pressure_meV_per_GPa": 9.8, "gap_slope_with_log_volume_eV": -0.64, "least_direct_gap_slope_with_log_volume_eV": -0.97, "hydrostatic_bulk_modulus_GPa": 65.8}, "structure": {"cell": {"a": 19.095, "b": 3.794, "c": 12.07, "beta": 106.6}, "sites": [["Rb", "4i", 0.0205, 0, 0.331], ["Rb", "4i", 0.0839, 0, 0.0825], ["Ti", "4i", 0.2537, 0, 0.8342], ["Ti", "4i", 0.2952, 0, 0.6035], ["Ti", "4i", 0.3347, 0, 0.3756], ["Ti", "4i", 0.373, 0, 0.1394], ["O", "4i", 0.1544, 0, 0.8565], ["O", "4i", 0.1942, 0, 0.6414], ["O", "4i", 0.2305, 0, 0.4217], ["O", "4i", 0.2668, 0, 0.2001], ["O", "4i", 0.3145, 0, 0.9735], ["O", "4i", 0.3348, 0, 0.7565], ["O", "4i", 0.3727, 0, 0.5374], ["O", "4i", 0.4094, 0, 0.3172], ["O", "4i", 0.459, 0, 0.1215]], "relaxed_in": "r²SCAN", "starting_structure": "a calculated one from the Materials Cloud three-dimensional crystals database, as copied in the data set Massive Atomic Diversity"}, "ground_state": {"method": "r²SCAN", "program": "dft", "energy_above_hull_meV_per_atom": 0, "band_gap_eV": 3.55, "magnetic_order": "none"}, "notes_on_the_results": {"notes": ["With 2% less and more volume (steps of 0.02 in ln V), and the shape and atoms relaxed, the pressure changes by +1.44 and −1.19 GPa, which is a bulk modulus of 65.8 GPa. Each 1% of volume changes a by 0.81%, b by 0.11% and c by 0.16%, and the angles too.", "The r²SCAN gap changes by +14 meV when squeezed and by −12 meV when stretched, so dE/d ln V is −0.64 eV and dE/dP is 9.8 meV per GPa.", "The least direct gap changes by +20 meV when squeezed and by −19 meV when stretched, so its dE/d ln V is −0.97 eV and its dE/dP is 14.7 meV per GPa.", "A slope of under 1 eV in the volume is within the method's error, so even its sign is unsure."]}, "run_times": {"this_property": ["r²SCAN relaxation in a fixed cell, 9 runs (30 atoms, 120 k-points): from 26 s (3 steps) to 53 s (7 steps) on 16 vCPUs (AMD EPYC), summing to 5.9 min.", "r²SCAN single point with band energies, 3 runs (30 atoms, 24 k-points): from 11 s to 12 s (both of those: bands at 39 k-points) on 16 vCPUs (AMD EPYC), summing to 34 s.", "Together these used 1.7 vCPU-hours."]}}